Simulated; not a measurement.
{"formula": "AgAlS2", "space_group": "Pna2_1", "property": "spin–orbit splittings at the band edges", "method": {"name": "r²SCAN with spin–orbit coupling", "program": "dft", "known_error": "In our tests on 11 semiconductors with no atom heavier than tellurium, r²SCAN's split-off energies were typically 5% under the measured ones (in Carrier and Wei, arXiv:cond-mat/0403409), while its gaps are usually too narrow, and its spin splittings have had only one test against measurement (Sakano et al., arXiv:1205.3005)."}, "notes": ["The bands, and so the gap, were made self-consistent with spin–orbit coupling, with no atom moved.", "Coordinates of k are in the reciprocal axes of the conventional cell.", "The remaining notes are on the crystal's structure and ground state.", "r²SCAN puts Cu's and Ag's filled d levels too high, so such a compound's gap is typically 0.6 to 1.1 eV too narrow, and can close."], "values": {"r²SCAN_gap_without_the_coupling_eV": 2.67, "r²SCAN_gap_with_the_coupling_eV": 2.65, "valence_top_at": "near k = (0.29, 0.42, 0)", "conduction_bottom_at": "Γ", "valence_spin_splitting_meV": 34, "conduction_spin_splitting_meV": 0, "conduction_spin_splitting_coefficient_α_eV_Å": "under 0.05"}, "measured": ["Measured on AgAlS2 (I-42d): band gap 3.19 eV (the energy of the direct band-edge exciton, at 300 K, by thermoreflectance spectroscopy, on a single crystal).", "Measured on AgAlS2 (chalcopyrite, I-42d): band gap 3.13 eV."], "structure": {"cell": {"a": 6.596, "b": 8.007, "c": 6.456}, "sites": [["Ag", "4a", 0.0853, 0.1262, 0], ["Al", "4a", 0.0702, 0.6255, 0.008], ["S", "4a", 0.0564, 0.6054, 0.6584], ["S", "4a", 0.1012, 0.1437, 0.6075]], "relaxed_in": "r²SCAN", "starting_structure": "a guess, made by putting other elements into another crystal's structure, and relaxing or resizing it with learned potentials"}, "ground_state": {"method": "r²SCAN", "program": "dft", "energy_above_hull_meV_per_atom": 0, "magnetic_order": "none"}, "notes_on_the_results": {"notes": ["Without the coupling, neither edge is a threefold level that lies clear of the other bands, so no split-off energy is given.", "Spins at the valence edge: the band's two branches lie 34 meV apart. The edge is a valley away from the k-points at which time reversal makes them meet, so it has no linear coefficient. Of such points the band comes nearest to the edge at Γ, 9.9 meV lower, near which its branches part by 2αk, with α of 0.15 eV Å along [0 1 0], 0.07 along [1 0 0], and next to nothing at right angles to both.", "Spins at the conduction edge: the band's two branches lie within 1 meV of each other. Near Γ they have no splitting that is linear in k, or one with a coefficient under 0.05 eV Å. The fit gives about 0.008, which is too small to be resolved here."]}, "run_times": {"this_property": ["r²SCAN+SOC single point with band energies (16 atoms, 36 k-points, with a search for the band edges over many further k-points): 3.0 min on 16 vCPUs (Intel Xeon)."]}}